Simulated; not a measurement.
{"formula": "AgAuTe4", "space_group": "P2/c", "property": "the optical frequencies, with the atoms that move in each", "method": {"name": "lattice dynamics at Γ, starting from the crystal as relaxed in HSEsol", "program": "our DFT code", "as_run": ["Our DFT code calculated the vibrations at Γ by perturbation theory in HSEsol, for the relaxed crystal. The force constants come from a coarser k-mesh than usual, on which soft polar vibrations come out too soft."], "in_general": "The harmonic frequencies at the zone centre of the primitive cell are calculated in the ground state's own method and magnetic order, for a metal or an insulator. They leave out the longitudinal shift, anharmonicity and the rest of the zone, so they can't show that a crystal is stable. Against 15 or more crystals' measurements, r²SCAN's and HSE06's highest frequency was typically 2 or 3% off, more if soft. Our DFT code gives the force constants, or VASP the forces on displaced atoms, from which our own scripts take them. The scripts impose the crystal's symmetry and the acoustic sum rule, and find the modes."}, "caution": "Some of these results are doubtful; see the notes after them.", "values": {"lowest_optical_vibration_at_Γ_in_cm⁻¹": null, "highest_vibration_at_Γ_without_the_longitudinal_shift_in_cm⁻¹": null}, "structure": {"cell": {"a": 8.887, "b": 4.503, "c": 10.055, "beta": 124.02}, "sites": [["Ag", "2e", 0, 0.0366, 0.25], ["Au", "2b", 0.5, 0.5, 0], ["Te", "4g", 0.2057, 0.4695, 0.2037], ["Te", "4g", 0.3069, 0.1046, 0.044]], "relaxed_in": "HSEsol", "starting_structure": "a measured one from the Crystallography Open Database"}, "notes_on_the_results": {"notes": ["Our DFT code calculated the vibrations at Γ by perturbation theory in HSEsol, for the relaxed crystal. The force constants come from a coarser k-mesh than usual, on which soft polar vibrations come out too soft.", "This tool's values are printed only as calculated, and are too unsure to count as results. It has a soft vibration that may be polar, which may need a finer k-mesh than is used for a cell of this size.", "Optical vibrations at Γ in cm⁻¹, each with the element that has the largest share of its kinetic energy: 45 (87% Te), 49 (49% Te), 50 (74% Ag), 52 (53% Te), 52 (78% Ag), 57 (39% Ag), 58 (51% Ag), 61 (99% Te), 62 (74% Te), 65 (53% Te), 70 (61% Au), 75 (62% Te), 76 (41% Te), 96 (79% Te), 97 (84% Te), 106 (78% Te), 107 (95% Te), 107 (70% Te), 122 (92% Te), 125 (98% Te), 126 (98% Te), 138 (100% Te), 140 (95% Te), 149 (47% Ag), 156 (63% Te), 164 (89% Te), 165 (84% Te), 165 (88% Te), 170 (100% Te), 174 (66% Te), 175 (55% Te), 185 (52% Au), 185 (53% Au).", "Each element's frequency in cm⁻¹, if one of its atoms moved in every primitive cell, all in step, with the other atoms held, as a root mean square over sites and directions: Ag 90, Au 116 and Te 119. The root mean square of all the frequencies at Γ, with the three acoustic ones as zero, is 114 cm⁻¹."]}, "run_times": {"this_calculation": ["Our DFT code, HSEsol DFPT Γ-point phonons with their ground state (12 atoms, 12 k-points): 31 min on 16 vCPUs (Intel Xeon)."]}}